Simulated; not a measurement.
{"formula": "SiI4", "space_group": "Pa-3", "property": "an error bar on a formation energy", "method": {"name": "BEEF-vdW's ensemble, starting from the crystal as relaxed in r²SCAN+rVV10", "program": "VASP 6.6.1", "settings": {"compare": "elements"}, "run_in": "BEEF-vdW", "as_run": ["Energies in BEEF-vdW, by VASP. Each spread is one standard deviation over its ensemble of functionals, with the structures and densities held.", "The crystal was relaxed again in BEEF-vdW, and its volume grew by 24.2%."], "by_quantity": ["formation energy: BEEF-vdW, with its ensemble's spread"], "in_general": "The crystal, its elements and competing phases are relaxed in BEEF-vdW, which has an ensemble of variants (Wellendorff et al., 2012). All variants are GGAs with the same dispersion, so their spread misses shared errors. Of our 124 nonmagnetic compounds, 65% had a measured enthalpy within one spread. BEEF-vdW's formation enthalpies averaged 0.18 eV per atom too shallow for insulators, 0.12 for carbides, nitrides and borides, and about right for intermetallics. VASP gives the energies, their parts, forces and stresses, and ASE makes the ensemble's members from the parts. Our own scripts step the structures to their minima, take differences between phases, and work out the members' spread and shares."}, "notes": ["Energies in BEEF-vdW, by VASP. Each spread is one standard deviation over its ensemble of functionals, with the structures and densities held.", "It wasn't set against any competing phase."], "caution": "Some of these results are doubtful; see the notes after them.", "values": {"formation_energy_in_BEEF-vdW_in_eV_per_atom": "-0.384 (relaxed again to an a axis 7% longer than its ground state's)", "spread_of_the_formation_energy_over_BEEF-vdW's_ensemble_in_eV_per_atom": "0.068 (relaxed again to an a axis 7% longer than its ground state's)"}, "structure": {"cell": {"a": 11.85}, "sites": [["Si", "8c", 0.1298, 0.1298, 0.1298], ["I", "8c", 0.2485, 0.2485, 0.2485], ["I", "24d", 0.006, 0.2494, 0.0159]], "relaxed_in": "r²SCAN+rVV10", "starting_structure": "a measured one from the Crystallography Open Database"}, "notes_on_the_results": {"notes": ["The crystal was relaxed again in BEEF-vdW, and its volume grew by 24.2%.", "Formation energy: −0.384 eV per atom, with a spread of 0.068, from Si (space group Fd-3m) and solid I₂ (space group Cmce).", "In BEEF-vdW the crystal relaxed again to an a axis 7% longer than its ground state's. So a difference from a value for the ground state's structure may be partly the structure's."], "on_the_method": {"uncertainty_of_the_calculation": {"formation energy": "0.07 eV per atom"}}}, "run_times": {"this_calculation": ["VASP, BEEF-vdW single point (40 atoms, 4 k-points, light settings): 73 s on 32 vCPUs (AMD EPYC).", "The learned potential PET-OMat, finite-difference Hessian to precondition DFT's relaxation, 3 runs (40 atoms): 8 to 11 s each on 4 vCPUs (Intel Xeon), summing to 27 s.", "VASP, BEEF-vdW relaxation, 3 runs (40 atoms): from 9.0 min (4 k-points, 3 steps) to 26 min (3×3×3 k-mesh, 5 steps) on 32 vCPUs (AMD EPYC), summing to 53 min.", "VASP, BEEF-vdW single point with its error ensemble (40 atoms, 3×3×3 k-mesh): 4.6 min on 32 vCPUs (Intel Xeon).", "VASP, BEEF-vdW single point with its error ensemble, 2 runs: 25 s (2 atoms, 8×8×8 k-mesh) and 27 s (4 atoms, 108 k-points) on 16 vCPUs (AMD EPYC).", "Together these used 32 vCPU-hours."]}}